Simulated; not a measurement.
{"step": "Mo(OH)* → MoO* + H*", "face": "tetragonal MoSi₂(110)", "about": "Part of a network of reactions for the thermal atomic layer deposition of MoSi2 on itself. The slab was cut from the crystal at rev-vdW-DF2's lattice (a = 3.215, c = 7.867 Å), and is 6.8 Å thick, with its lowest 50% of atoms held and Mo and Si outermost. In rev-vdW-DF2 its surface energy is 8% above that of the lowest face that was tried, (112), at chemical potentials midway between those of the film's equilibria with its two neighbouring solids. In rev-vdW-DF2's tests of this slab with Cl, CO and an adatom, a finer k-mesh than the energies' moved an energy of adsorption by up to 0.005 eV (0.2%), a wider cell (where the site was the same) by 0.007 eV (0.3%), and more held layers by 0.04 eV (2.1%), where the percentages are of those energies' mean size. The film is taken to be this form of the crystal, though it may grow in another, or be amorphous.", "method": "Plane-wave PAW DFT in our DFT code. rev-vdW-DF2 made the structures and vibrations, from starts that learned potentials proposed, and r²SCAN+rVV10, optB88-vdW and RPBE are single points on those structures. optB88-vdW is close kin to rev-vdW-DF2, so their agreement shows little, and RPBE has no dispersion, so it binds large fragments too weakly. A star marks what is adsorbed. Each fragment is alone in its cell on a clean face, where a film that grows is crowded and rough. Energies are electronic, with no zero-point energy unless they say so. The slab is Mo28Si56, with its lowest 42 atoms held, in a cell of 1.25 nm² by 22.5 Å, with a dipole correction. Its k-mesh is 2×2 shifted for structures and 3×3 for energies, which are extrapolated from a Gaussian smearing of 0.2 eV. Each energy had a search for lower electronic states. rev-vdW-DF2's also tested for a magnet, and the other methods have spin only where it found one. Wavenumbers are with the slab held still, so by the reduced mass the stretch of a bond to one of its atoms is too low, by up to about half where that atom is much the lighter. Reactants and products are each at their lowest found, and apart, from runs that aren't among those timed here. Atoms count as bonded within 1.22 times the sum of their covalent radii plus 0.1 Å, and hollows of different stacking aren't told apart.", "search": "The learned potential PET-MAD began 18 scans and 40 guesses with the bonds half made, and refined the lowest, which it also tried at 24 other places. Another learned potential climbed from 32 copies of the lowest tops. DFT tried 4 of the lowest paths, and a lower one may exist. Moves between sites and conformers are taken to be faster than the step. One calculator jumped between all these structures, which is the likely cause of any warning on its trajectory's energy.", "known_errors": ["Against 15 barriers of small molecules on Ru, Rh, Ir and NiAl, derived from measurements (three are those of functionals that match molecular beams, one of them RPBE), the mean absolute error was 0.41 eV (46% of the mean size) in rev-vdW-DF2, 0.50 (55%) in r²SCAN+rVV10, 0.35 (39%) in optB88-vdW and 0.16 (18%) in RPBE. On average rev-vdW-DF2 put the 7 from the gas 0.56 eV (77%) too low, the 5 splittings on the surface 0.29 eV (31%) too low and the 3 recombinations 0.28 eV (22%) too high. In rev-vdW-DF2, 29 differences between them of over 0.2 eV (0.87 on average) were 58% off, and 86% had the right sign. So rev-vdW-DF2 missed our pass mark (0.2 eV and 25%, with differences under 50% off and 85% right in sign). RPBE met it. Trends between faces are barely tested. No measured case had a halogen, a precursor or a large ligand, or was on Mo or a silicide.", "In all 26 whole reactions that were checked against tabulated enthalpies (of metal halides, carbonyls and RuO₄), all four methods put the way from the gaseous precursor to the film too far uphill, by a mean 1.6 to 1.9 eV a molecule (47% to 57% of the mean size). Their spread doesn't show this error, and how it's shared among the steps is unknown.", "A random 162 steps were searched again on PET-MAD alone, about three times as hard and from another seed. In rev-vdW-DF2 its top was over 0.1 eV lower (about 14% of a typical barrier) in 24, and that much higher in 11. Only 10 of the lower ones were converged saddles that lead to the products, and those were at most 0.5 eV lower.", "As a test of the program alone, VASP made r²SCAN+rVV10 single points on the same structures for 1099 steps of smaller fragments without spin. Its barriers differed from our DFT code's by a mean 0.004 eV (0.6% of their mean size), and by at most 0.03."], "outcome": "The top is a saddle that was converged on DFT's forces, with a negative curvature along its mode. DFT relaxations from its two sides gave the structures before and after it. Those could stop at 0.05 eV/Å, so either may be a shelf and no true minimum.", "top_above_the_reactants_eV": {"rev-vdW-DF2": 1.17, "r²SCAN+rVV10": 1.23, "optB88-vdW": 1.24, "RPBE": 1.44, "range": "0.27 eV, 21% of their mean size (0.07 eV without RPBE)"}, "reaction_energy_eV": {"rev-vdW-DF2": 0.05, "r²SCAN+rVV10": 0.1, "optB88-vdW": 0.06, "RPBE": 0.33, "range": "0.28 eV, 207% of their mean size (0.05 eV without RPBE)", "signs": "agree"}, "rates": {"about": "By transition-state theory, at kT/h over the highest in free energy of the top and the two sides, with no tunnelling, diffusion or count of equivalent paths. Where two fragments meet, a constant is per site, and is to be multiplied by both coverages. The adsorbate's atoms vibrate harmonically on a rigid slab, with imaginary modes and those under 50 cm⁻¹ raised to that, which understates the entropy of what is loosely bound.", "°C": [200, 300, 400], "forward": {"rev-vdW-DF2_zero_point_change_to_the_top_eV": -0.15, "rev-vdW-DF2_prefactor_over_the_top_at_300_°C_per_s": "8.4e+11", "log10_rate_constant_per_s": {"rev-vdW-DF2": [1.0, 2.9, 4.3], "r²SCAN+rVV10": [0.4, 2.4, 3.8], "optB88-vdW": [0.3, 2.3, 3.7], "RPBE": [-1.8, 0.6, 2.3], "range": [2.8, 2.3, 2.0], "range_without_RPBE": [0.7, 0.6, 0.6]}}, "backward": {"rev-vdW-DF2_zero_point_change_to_the_top_eV": -0.03, "rev-vdW-DF2_prefactor_over_the_top_at_300_°C_per_s": "3.2e+12", "log10_rate_constant_per_s": {"rev-vdW-DF2": [0.9, 3.0, 4.4], "r²SCAN+rVV10": [0.8, 2.8, 4.3], "optB88-vdW": [0.2, 2.4, 3.9], "RPBE": [1.0, 3.0, 4.4], "range": [0.8, 0.6, 0.5], "range_without_RPBE": [0.7, 0.6, 0.5]}}}, "in_rev-vdW-DF2": {"apart": {"Mo(OH)*": "Mo to 1 Mo and 2 Si", "MoO*": "Mo to 2 Mo and 2 Si; O to 1 Mo", "H*": "H to 1 Mo"}, "along_the_path": {"before": {"eV_against_the_top_on_the_structures_mesh": -0.83, "parting_O2–H3_Å": 0.97, "bonded": "Mo to 2 Mo and 2 Si; O to 1 Mo"}, "top": {"eV_against_the_top_on_the_structures_mesh": 0.0, "parting_O2–H3_Å": 1.33, "bonded": "Mo to 2 Mo and 2 Si; O to 1 Mo; H to 1 Mo and 1 Si"}, "after": {"eV_against_the_top_on_the_structures_mesh": -0.75, "parting_O2–H3_Å": 2.24, "bonded": "Mo to 2 Mo and 2 Si; O to 1 Mo; H to 1 Mo and 1 Si"}}, "at_the_top": {"bonds_to_the_slab_Å": {"Mo1–Si(s)": [2.33, 2.33], "Mo1–Mo(s)": [2.74, 2.94], "O2–Mo(s)": [2.21], "H3–Si(s)": [1.85], "H3–Mo(s)": [2.04]}, "own_bonds_Å": {"Mo1–O2": 1.89}, "bader_charge_e": -0.55, "bader_charges_e": {"Mo1": 0.36, "O2": -0.98, "H3": 0.07}, "work_function_eV": {"clean": 4.45, "with_it": 4.41}, "d_band_centre_of_the_bonded_atoms_when_clean_eV": -0.11, "largest_move_of_a_slab_atom_Å": 0.28, "wavenumbers_cm-1": "1402i 106 166 221 225 336 634 771 1027", "structure_Å": "Mo1 0.00 0.00 1.72; O2 -1.84 -0.23 2.10; H3 -2.60 0.62 1.42; Si(s) -0.54 1.47 -0.01; Si(s) 0.32 -1.52 -0.03; Mo(s) -2.25 -0.81 0.01; Mo(s) 1.95 0.69 -0.08; Si(s) -3.14 1.77 0.08"}}, "run_times": ["a search for a fragment's poses with the learned potential PET-MAD (87 atoms): 218 s on 16 vCPUs (Intel Xeon).", "a search for a step's saddles with the learned potential PET-MAD (87 atoms): 418 s on 16 vCPUs (Intel Xeon).", "rev-vdW-DF2 search for a saddle and its ends in our DFT code, with the learned potential PET-MAD choosing the steps, 2 runs (87 atoms): 570 to 888 s each on 16 vCPUs (AMD EPYC, Intel Xeon).", "rev-vdW-DF2 relaxation of a slab in our DFT code (84 atoms): 23 s on 16 vCPUs (AMD EPYC).", "rev-vdW-DF2 single point on a slab in our DFT code, with a search for lower electronic states, 3 runs (84 to 87 atoms): 35 to 324 s each on 16 vCPUs (AMD EPYC, Intel Xeon).", "r²SCAN+rVV10 single point on a slab in our DFT code, with a search for lower electronic states, 2 runs (84 to 87 atoms): 146 to 251 s each on 16 vCPUs (AMD EPYC, Intel Xeon).", "optB88-vdW single point on a slab in our DFT code, with a search for lower electronic states, 2 runs (84 to 87 atoms): 44 to 63 s each on 16 vCPUs (AMD EPYC, Intel Xeon).", "RPBE single point on a slab in our DFT code, with a search for lower electronic states, 2 runs (84 to 87 atoms): 26 to 101 s each on 16 vCPUs (AMD EPYC, Intel Xeon).", "searches for saddles and their ends with a learned potential, and not DFT (87 atoms): 11 s on one shared H100.", "rev-vdW-DF2 force constants of an adsorbate by finite differences in our DFT code (87 atoms): 644 s on 16 vCPUs (Intel Xeon)."]}